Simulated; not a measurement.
{"step": "Mo(cyclo[CCHCHCHCH])(Cp)* → Mo(Cp)* + cyclo[CCHCHCHCH]*", "abbreviations": {"Cp": "cyclopentadienyl, C5H5"}, "face": "β-Mo₂N(001)", "about": "Part of a network of reactions for the thermal atomic layer deposition of Mo2N on itself. The slab was cut from the crystal at rev-vdW-DF2's lattice (a = 4.244, c = 7.987 Å), and is 10.3 Å thick, with its lowest 67% of atoms held and Mo and N outermost. In rev-vdW-DF2 it had the lowest surface energy of 12 endings with the film's own formula, of 8 low-index faces that aren't polar, each in its smallest cell. In rev-vdW-DF2's tests of this slab with Cl, CO and an adatom, a finer k-mesh than the energies' moved an energy of adsorption by up to 0.03 eV (1.3%), a wider cell (where the site was the same) by 0.01 eV (0.4%), and more held layers by 0.01 eV (0.6%), where the percentages are of those energies' mean size. In rev-vdW-DF2 3.5% of the bulk crystal's phonon modes are imaginary, down to 125i cm⁻¹, so it may distort, though this slab didn't. By that functional's static energies this ending would take up more N wherever the film is stable, so a lone fragment here binds to a face that would probably be partly covered. Vibrations are taken on a rigid slab, so by the reduced mass the stretch of a bond to one of its N, other than H's, can be a quarter or more too low. The film is taken to be this form of the crystal, though it may grow in another, or be amorphous.", "method": "Plane-wave PAW DFT in our DFT code. rev-vdW-DF2 made the structures and vibrations, from starts that learned potentials proposed, and r²SCAN+rVV10, optB88-vdW and RPBE are single points on those structures. optB88-vdW is close kin to rev-vdW-DF2, so their agreement shows little, and RPBE has no dispersion, so it binds large fragments too weakly. A star marks what is adsorbed. Each fragment is alone in its cell on a clean face, where a film that grows is crowded and rough. Energies are electronic, with no zero-point energy unless they say so. The slab is Mo108N54, with its lowest 108 atoms held, in a cell of 1.62 nm² by 27.5 Å, with a dipole correction. Its k-mesh is 2×2 shifted for structures and 2×2 shifted for energies, which are extrapolated from a Gaussian smearing of 0.2 eV. Each energy had a search for lower electronic states. rev-vdW-DF2's also tested for a magnet, and the other methods have spin only where it found one. Wavenumbers are with the slab held still, so by the reduced mass the stretch of a bond to one of its atoms is too low, by up to about half where that atom is much the lighter. Reactants and products are each at their lowest found, and apart, from runs that aren't among those timed here. Atoms count as bonded within 1.22 times the sum of their covalent radii plus 0.1 Å, and hollows of different stacking aren't told apart.", "search": "The learned potential PET-MAD began 32 scans, and refined the lowest, which it also tried at 24 other places. Another learned potential climbed from 32 copies of the lowest tops. A second search began from a low pose of Mo(cyclo[CCHCHCHCH])(Cp)* that DFT had relaxed. DFT tried 4 of the lowest paths, and a lower one may exist. Moves between sites and conformers are taken to be faster than the step. One calculator jumped between all these structures, which is the likely cause of any warning on its trajectory's energy.", "known_errors": ["Against 15 barriers of small molecules on Ru, Rh, Ir and NiAl, derived from measurements (three are those of functionals that match molecular beams, one of them RPBE), the mean absolute error was 0.41 eV (46% of the mean size) in rev-vdW-DF2, 0.50 (55%) in r²SCAN+rVV10, 0.35 (39%) in optB88-vdW and 0.16 (18%) in RPBE. On average rev-vdW-DF2 put the 7 from the gas 0.56 eV (77%) too low, the 5 splittings on the surface 0.29 eV (31%) too low and the 3 recombinations 0.28 eV (22%) too high. In rev-vdW-DF2, 29 differences between them of over 0.2 eV (0.87 on average) were 58% off, and 86% had the right sign. So rev-vdW-DF2 missed our pass mark (0.2 eV and 25%, with differences under 50% off and 85% right in sign). RPBE met it. Trends between faces are barely tested. No measured case had a halogen, a precursor or a large ligand, or was on Mo or a silicide.", "In all 26 whole reactions that were checked against tabulated enthalpies (of metal halides, carbonyls and RuO₄), all four methods put the way from the gaseous precursor to the film too far uphill, by a mean 1.6 to 1.9 eV a molecule (47% to 57% of the mean size). Their spread doesn't show this error, and how it's shared among the steps is unknown.", "A random 162 steps were searched again on PET-MAD alone, about three times as hard and from another seed. In rev-vdW-DF2 its top was over 0.1 eV lower (about 14% of a typical barrier) in 24, and that much higher in 11. Only 10 of the lower ones were converged saddles that lead to the products, and those were at most 0.5 eV lower.", "As a test of the program alone, VASP made r²SCAN+rVV10 single points on the same structures for 1099 steps of smaller fragments without spin. Its barriers differed from our DFT code's by a mean 0.004 eV (0.6% of their mean size), and by at most 0.03."], "outcome": "The top is a saddle that was converged on DFT's forces, with a negative curvature along its mode. DFT relaxations from its two sides gave the structures before and after it. Those could stop at 0.05 eV/Å, so either may be a shelf and no true minimum.", "top_above_the_reactants_eV": {"rev-vdW-DF2": 1.31, "r²SCAN+rVV10": 1.4, "optB88-vdW": 1.24, "RPBE": 1.08, "range": "0.32 eV, 25% of their mean size (0.16 eV without RPBE)"}, "reaction_energy_eV": {"rev-vdW-DF2": 0.4, "r²SCAN+rVV10": 0.45, "optB88-vdW": 0.29, "RPBE": -0.18, "range": "0.63 eV, 191% of their mean size (0.16 eV without RPBE)", "signs": "differ, but only by RPBE's"}, "rates": {"about": "By transition-state theory, at kT/h over the highest in free energy of the top and the two sides, with no tunnelling, diffusion or count of equivalent paths. Where two fragments meet, a constant is per site, and is to be multiplied by both coverages. The adsorbate's atoms vibrate harmonically on a rigid slab, with imaginary modes and those under 50 cm⁻¹ raised to that, which understates the entropy of what is loosely bound.", "°C": [200, 300, 400], "forward": {"rev-vdW-DF2_zero_point_change_to_the_top_eV": 0.06, "rev-vdW-DF2_prefactor_over_the_top_at_300_°C_per_s": "5.2e+13", "log10_rate_constant_per_s": {"rev-vdW-DF2": [-0.9, 1.7, 3.5], "r²SCAN+rVV10": [-1.9, 0.9, 2.9], "optB88-vdW": [-0.2, 2.3, 4.0], "RPBE": [1.5, 3.7, 5.2], "range": [3.4, 2.8, 2.3], "range_without_RPBE": [1.7, 1.4, 1.1]}}, "backward": {"rev-vdW-DF2_zero_point_change_to_the_top_eV": -0.02, "rev-vdW-DF2_prefactor_over_the_top_at_300_°C_per_s": "1.5e+12", "log10_rate_constant_per_s": {"rev-vdW-DF2": [2.6, 4.3, 5.5], "r²SCAN+rVV10": [2.3, 4.0, 5.2], "optB88-vdW": [2.2, 3.9, 5.2], "RPBE": [-1.1, 1.2, 2.9], "range": [3.7, 3.1, 2.6], "range_without_RPBE": [0.4, 0.4, 0.3]}}}, "in_rev-vdW-DF2": {"apart": {"Mo(cyclo[CCHCHCHCH])(Cp)*": "Mo to 3 Mo and 1 N; C to 1 Mo (×3); C to 2 Mo (×2); H to 1 Mo (×2)", "Mo(Cp)*": "Mo to 4 Mo and 1 N", "cyclo[CCHCHCHCH]*": "C to 2 Mo (×2); C to 1 Mo (×2); H to 1 Mo"}, "along_the_path": {"before": {"eV_against_the_top_on_the_structures_mesh": -0.74, "parting_Mo1–C15_Å": 2.5, "bonded": "Mo to 4 Mo; C to 1 Mo (×3); C to 2 Mo (×2); H to 1 Mo"}, "top": {"eV_against_the_top_on_the_structures_mesh": 0.0, "parting_Mo1–C15_Å": 3.47, "bonded": "Mo to 5 Mo and 1 N; C to 2 Mo (×2); H to 1 Mo; C to 1 Mo (×2)"}, "after": {"eV_against_the_top_on_the_structures_mesh": -0.01, "parting_Mo1–C15_Å": 3.55, "bonded": "Mo to 5 Mo and 1 N; C to 2 Mo (×2); H to 1 Mo; C to 1 Mo (×2)"}}, "at_the_top": {"bonds_to_the_slab_Å": {"Mo1–Mo(s)": [2.46, 2.5, 2.93, 3.01, 3.33], "Mo1–N(s)": [2.62], "C12–Mo(s)": [2.1, 2.42], "C13–Mo(s)": [2.35, 2.4], "H14–Mo(s)": [2.07], "C15–Mo(s)": [2.46], "C19–Mo(s)": [2.38]}, "own_bonds_Å": {"Mo1–C2": 2.39, "Mo1–C4": 2.31, "C2–C4": 1.43, "Mo1–C6": 2.34, "C4–C6": 1.43, "Mo1–C8": 2.42, "C6–C8": 1.43, "Mo1–C10": 2.46, "C2–C10": 1.42, "C8–C10": 1.42, "C12–C13": 1.47, "C13–H14": 1.14, "C13–C15": 1.45, "C15–C17": 1.42, "C12–C19": 1.45, "C17–C19": 1.42}, "bader_charge_e": -0.81, "bader_charges_e": {"Mo1": 0.57, "C2": -0.15, "C4": -0.15, "C6": -0.14, "C8": -0.14, "C10": -0.1, "C12": -0.41, "C13": -0.29, "C15": -0.17, "C17": -0.03, "C19": -0.18}, "work_function_eV": {"clean": 4.16, "with_it": 3.9}, "d_band_centre_of_the_bonded_atoms_when_clean_eV": -0.32, "largest_move_of_a_slab_atom_Å": 0.32, "wavenumbers_cm-1": "44 63 81 101 136 154 167 169 211 251 260 269 299 320 323 556 567 571 587 664 714 763 772 786 802 811 816 821 838 851 876 892 974 987 1003 1035 1044 1051 1061 1079 1104 1107 1229 1244 1274 1340 1347 1355 1375 1406 1413 2511 3075 3103 3111 3131 3143 3146 3168 3206", "structure_Å": "Mo1 0.00 0.00 1.26; C2 -0.23 1.78 2.82; H3 -0.08 2.83 2.55; C4 0.79 0.87 3.24; H5 1.85 1.09 3.33; C6 0.16 -0.37 3.56; H7 0.66 -1.25 3.94; C8 -1.24 -0.22 3.33; H9 -2.02 -0.96 3.50; C10 -1.48 1.11 2.89; H11 -2.44 1.54 2.62; C12 -0.02 -5.44 1.34; C13 -1.01 -4.37 1.47; H14 -2.10 -4.62 1.70; C15 -0.43 -3.29 2.26; H16 -1.01 -2.54 2.77; C17 0.88 -3.70 2.60; H18 1.58 -3.13 3.21; C19 1.16 -4.97 2.04; H20 2.02 -5.58 2.33; Mo(s) -0.44 -0.48 -2.01; Mo(s) 1.80 -0.59 -0.31; Mo(s) -2.48 -0.45 -0.24; N(s) 1.64 1.58 -0.03; Mo(s) -0.52 -2.63 -0.11; Mo(s) -0.61 1.89 -0.26; Mo(s) 1.64 -4.75 -0.28; Mo(s) -0.40 -6.79 -0.22; Mo(s) -2.49 -4.71 -0.33"}}, "notes": ["Whatever has over nine atoms other than H is in a wider cell than the rest. Each energy is taken against its own cell's clean slab."], "doubts": ["Some of these results are doubtful; see the notes after them."], "notes_on_the_results": {"doubts": ["Mo(cyclo[CCHCHCHCH])(Cp)* has a ring that lies on the slab, and holds its Mo by only one carbon, so it's well on the way to splitting.", "On a rigid slab the saddle has no imaginary mode, so its lowest one is left out of the rates."]}, "run_times": ["a search for a fragment's poses with the learned potential PET-MAD (182 atoms): 2,407 s on 16 vCPUs (AMD EPYC).", "a search for a step's saddles with the learned potential PET-MAD, 2 runs (182 atoms): 3,541 to 4,165 s each on 16 vCPUs (AMD EPYC, Intel Xeon).", "rev-vdW-DF2 search for a saddle and its ends in our DFT code, with the learned potential PET-MAD choosing the steps, 3 runs (182 atoms): 2,515 to 7,962 s each on 16 vCPUs (AMD EPYC, Intel Xeon).", "rev-vdW-DF2 relaxation of a slab in our DFT code (162 atoms): 446 s on 16 vCPUs (Intel Xeon).", "rev-vdW-DF2 single point on a slab in our DFT code, with a search for lower electronic states, 3 runs (162 to 182 atoms): 73 to 944 s each on 16 vCPUs (AMD EPYC, Intel Xeon).", "r²SCAN+rVV10 single point on a slab in our DFT code, with a search for lower electronic states, 2 runs (162 to 182 atoms): 229 to 347 s each on 16 vCPUs (AMD EPYC).", "optB88-vdW single point on a slab in our DFT code, with a search for lower electronic states, 2 runs (162 to 182 atoms): 88 to 132 s each on 16 vCPUs (AMD EPYC, Intel Xeon).", "RPBE single point on a slab in our DFT code, with a search for lower electronic states, 2 runs (162 to 182 atoms): 68 to 200 s each on 16 vCPUs (AMD EPYC, Intel Xeon).", "searches for saddles and their ends with a learned potential, and not DFT (182 atoms): 40 s on one shared H100.", "rev-vdW-DF2 force constants of an adsorbate by finite differences in our DFT code, 4 runs (182 atoms): 2,036 to 3,026 s each on 16 vCPUs (AMD EPYC, Intel Xeon)."]}